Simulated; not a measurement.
{"formula": "CaMg5S6", "space_group": "C2/m", "property": "shifts of the vibrations at Γ with pressure", "method": {"name": "harmonic modes at Γ, from force constants by perturbation theory in r²SCAN, in cells with 2% less and more volume, with the shape and atoms relaxed", "program": "The DFT code, with our own scripts for the modes and their slopes", "known_error": "In our tests on 14 insulators without moments, half of 62 measured slopes, all under 10 cm⁻¹ per GPa, were met within 0.4, and nine in ten within 1.1."}, "notes": ["A Grüneisen parameter is −d ln ν/d ln V, and a slope is that times the frequency over the bulk modulus, both at zero pressure and 0 K.", "In our tests, two codes' Grüneisen parameters differed by up to 0.15 for lines above 170 cm⁻¹, and mostly by up to 0.4 for those from 90 to 150, and none under 90 was compared. For a line near 90 cm⁻¹ that pressure softens fast, they were −5.9 and −4.4.", "Polar modes are taken at their transverse frequencies.", "The cell's angles change too, so the axes' changes needn't add up to the volume's.", "The remaining notes are on the crystal's structure and ground state.", "The gap in r²SCAN is typically 20 to 30% too narrow, by our tests."], "structure": {"cell": {"a": 6.482, "b": 11.235, "c": 6.477, "beta": 109.46}, "sites": [["Ca", "2a", 0, 0, 0], ["Mg", "2d", 0, 0.5, 0.5], ["Mg", "4g", 0, 0.3324, 0], ["Mg", "4h", 0, 0.1666, 0.5], ["S", "4i", 0.2592, 0, 0.7395], ["S", "8j", 0.2408, 0.3267, 0.7446]], "relaxed_in": "r²SCAN", "starting_structure": "a calculated one from the Alexandria database"}, "values": {"highest_mode_slope_cm-1_per_GPa": 4.5, "highest_mode_gruneisen_parameter": 0.97, "least_gruneisen_parameter_of_modes_from_50_cm-1": 0.92, "modes": [{"frequency_cm-1": 158, "symmetry": "Bg", "allowed_in": "Raman", "gruneisen_parameter": 2.0, "slope_cm-1_per_GPa": 4.3, "kinetic_energy_and_motion": "S 62%, Mg 38%"}, {"frequency_cm-1": 158, "symmetry": "Bu", "allowed_in": "infrared", "gruneisen_parameter": 1.4, "slope_cm-1_per_GPa": 3.0, "kinetic_energy_and_motion": "S 53%, Ca 37%"}, {"frequency_cm-1": 166, "symmetry": "Au", "allowed_in": "infrared", "gruneisen_parameter": 1.0, "slope_cm-1_per_GPa": 2.1, "kinetic_energy_and_motion": "Mg 42%, Ca 31%, S 27%"}, {"frequency_cm-1": 170, "symmetry": "Ag", "allowed_in": "Raman", "gruneisen_parameter": 2.45, "slope_cm-1_per_GPa": 5.5, "kinetic_energy_and_motion": "S 100%"}, {"frequency_cm-1": 172, "symmetry": "Bu", "allowed_in": "infrared", "gruneisen_parameter": 1.97, "slope_cm-1_per_GPa": 4.5, "kinetic_energy_and_motion": "Mg 84%"}, {"frequency_cm-1": 173, "symmetry": "Bu", "allowed_in": "infrared", "gruneisen_parameter": 0.92, "slope_cm-1_per_GPa": 2.1, "kinetic_energy_and_motion": "Mg 39%, Ca 36%, S 25%"}, {"frequency_cm-1": 175, "symmetry": "Bg", "allowed_in": "Raman", "gruneisen_parameter": 1.84, "slope_cm-1_per_GPa": 4.3, "kinetic_energy_and_motion": "Mg 72%, S 28%"}, {"frequency_cm-1": 178, "symmetry": "Bg", "allowed_in": "Raman", "gruneisen_parameter": 1.51, "slope_cm-1_per_GPa": 3.6, "kinetic_energy_and_motion": "Mg 71%, S 29%"}, {"frequency_cm-1": 183, "symmetry": "Bg", "allowed_in": "Raman", "gruneisen_parameter": 1.84, "slope_cm-1_per_GPa": 4.5, "kinetic_energy_and_motion": "Mg 76%, S 24%"}, {"frequency_cm-1": 185, "symmetry": "Ag", "allowed_in": "Raman", "gruneisen_parameter": 1.2, "slope_cm-1_per_GPa": 2.9, "kinetic_energy_and_motion": "Mg 82%, S 18%"}, {"frequency_cm-1": 189, "symmetry": "Au", "allowed_in": "infrared", "gruneisen_parameter": 2.19, "slope_cm-1_per_GPa": 5.5, "kinetic_energy_and_motion": "Mg 90%"}, {"frequency_cm-1": 192, "symmetry": "Bu", "allowed_in": "infrared", "gruneisen_parameter": 2.51, "slope_cm-1_per_GPa": 6.4, "kinetic_energy_and_motion": "Mg 49%, S 42%"}, {"frequency_cm-1": 194, "symmetry": "Au", "allowed_in": "infrared", "gruneisen_parameter": 3.07, "slope_cm-1_per_GPa": 7.9, "kinetic_energy_and_motion": "S 61%, Mg 38%; stretches Mg–S"}, {"frequency_cm-1": 200, "symmetry": "Bu", "allowed_in": "infrared", "gruneisen_parameter": 2.24, "slope_cm-1_per_GPa": 5.9, "kinetic_energy_and_motion": "Mg 75%, S 23%"}, {"frequency_cm-1": 210, "symmetry": "Bu", "allowed_in": "infrared", "gruneisen_parameter": 2.87, "slope_cm-1_per_GPa": 8.0, "kinetic_energy_and_motion": "Mg 49%, S 40%; stretches Mg–S"}, {"frequency_cm-1": 213, "symmetry": "Bu", "allowed_in": "infrared", "gruneisen_parameter": 2.79, "slope_cm-1_per_GPa": 7.9, "kinetic_energy_and_motion": "S 63%, Mg 36%; stretches Mg–S"}, {"frequency_cm-1": 223, "symmetry": "Au", "allowed_in": "infrared", "gruneisen_parameter": 2.01, "slope_cm-1_per_GPa": 5.9, "kinetic_energy_and_motion": "S 75%"}, {"frequency_cm-1": 228, "symmetry": "Bg", "allowed_in": "Raman", "gruneisen_parameter": 2.4, "slope_cm-1_per_GPa": 7.3, "kinetic_energy_and_motion": "S 82%, Mg 18%; stretches Mg–S"}, {"frequency_cm-1": 238, "symmetry": "Ag", "allowed_in": "Raman", "gruneisen_parameter": 2.19, "slope_cm-1_per_GPa": 6.9, "kinetic_energy_and_motion": "S 88%; stretches Mg–S"}, {"frequency_cm-1": 246, "symmetry": "Bg", "allowed_in": "Raman", "gruneisen_parameter": 1.25, "slope_cm-1_per_GPa": 4.1, "kinetic_energy_and_motion": "Mg 57%, S 43%"}, {"frequency_cm-1": 251, "symmetry": "Au", "allowed_in": "infrared", "gruneisen_parameter": 1.34, "slope_cm-1_per_GPa": 4.5, "kinetic_energy_and_motion": "Mg 72%, Ca 21%"}, {"frequency_cm-1": 255, "symmetry": "Ag", "allowed_in": "Raman", "gruneisen_parameter": 0.97, "slope_cm-1_per_GPa": 3.3, "kinetic_energy_and_motion": "Mg 68%, S 32%"}, {"frequency_cm-1": 258, "symmetry": "Bu", "allowed_in": "infrared", "gruneisen_parameter": 1.29, "slope_cm-1_per_GPa": 4.4, "kinetic_energy_and_motion": "Mg 59%, Ca 23%, S 18%"}, {"frequency_cm-1": 268, "symmetry": "Au", "allowed_in": "infrared", "gruneisen_parameter": 1.62, "slope_cm-1_per_GPa": 5.8, "kinetic_energy_and_motion": "S 94%"}, {"frequency_cm-1": 269, "symmetry": "Bg", "allowed_in": "Raman", "gruneisen_parameter": 1.78, "slope_cm-1_per_GPa": 6.3, "kinetic_energy_and_motion": "S 68%, Mg 32%; stretches Mg–S"}, {"frequency_cm-1": 271, "symmetry": "Ag", "allowed_in": "Raman", "gruneisen_parameter": 1.57, "slope_cm-1_per_GPa": 5.6, "kinetic_energy_and_motion": "S 93%"}, {"frequency_cm-1": 281, "symmetry": "Bg", "allowed_in": "Raman", "gruneisen_parameter": 2.06, "slope_cm-1_per_GPa": 7.7, "kinetic_energy_and_motion": "S 64%, Mg 36%; stretches Mg–S"}, {"frequency_cm-1": 285, "symmetry": "Ag", "allowed_in": "Raman", "gruneisen_parameter": 1.55, "slope_cm-1_per_GPa": 5.8, "kinetic_energy_and_motion": "S 80%, Mg 20%"}, {"frequency_cm-1": 296, "symmetry": "Bu", "allowed_in": "infrared", "gruneisen_parameter": 1.94, "slope_cm-1_per_GPa": 7.6, "kinetic_energy_and_motion": "S 60%, Ca 26%"}, {"frequency_cm-1": 313, "symmetry": "Au", "allowed_in": "infrared", "gruneisen_parameter": 1.65, "slope_cm-1_per_GPa": 6.9, "kinetic_energy_and_motion": "S 76%, Ca 18%"}, {"frequency_cm-1": 316, "symmetry": "Ag", "allowed_in": "Raman", "gruneisen_parameter": 1.37, "slope_cm-1_per_GPa": 5.7, "kinetic_energy_and_motion": "S 89%"}, {"frequency_cm-1": 321, "symmetry": "Bu", "allowed_in": "infrared", "gruneisen_parameter": 1.98, "slope_cm-1_per_GPa": 8.4, "kinetic_energy_and_motion": "S 59%, Mg 28%; stretches Mg–S"}, {"frequency_cm-1": 350, "symmetry": "Bu", "allowed_in": "infrared", "gruneisen_parameter": 0.97, "slope_cm-1_per_GPa": 4.5, "kinetic_energy_and_motion": "Mg 88%"}], "bulk_modulus_GPa": 75, "percent_change_of_axes_for_1_percent_of_volume": {"a": 0.33, "b": 0.34, "c": 0.33}}, "ground_state": {"method": "r²SCAN", "program": "dft", "energy_above_hull_meV_per_atom": 22, "magnetic_order": "none"}, "notes_on_the_results": {"notes": ["A separate calculation of its harmonic spectrum, by frozen waves, found no imaginary mode at its own wavevectors."]}, "run_times": {"this_property": ["r²SCAN relaxation in a fixed cell, 7 runs (12 atoms, 192 k-points): from 6 s (1 step) to 17 s (3 steps) on 16 vCPUs (AMD EPYC), summing to 78 s.", "r²SCAN DFPT Γ-point phonons with their ground state, 3 runs (12 atoms, 36 k-points): 21 to 23 s each on 16 vCPUs (Intel Xeon), summing to 65 s.", "Together these used 38 vCPU-minutes."]}}